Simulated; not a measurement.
{"formula": "CuNiAuO4", "space_group": "Imma", "property": "band gap", "method": {"name": "HSE06, without phonons or spin–orbit coupling", "program": "dft", "known_error": "In our tests HSE06 and r²SCAN disagreed on which magnets are half-metals, as on Co₂MnSi and Co₂FeSi, and we have no test of one spin's gap against measurement."}, "notes": ["HSE06 exaggerates a metal's splitting of the spins, and can make a half-metal of one that really has no such gap, or no moments.", "The calculation keeps the crystal's symmetry, so it could miss a gap that needs orbitals or charges to order, or atoms to pair.", "The remaining notes are on the crystal's structure and ground state.", "r²SCAN binds monovalent Cu in oxides too weakly against divalent Cu and the metal, by about 0.1 eV for each Cu atom in our test against measurement. So it makes Cu₂O unstable against CuO and Cu, though the real one is stable.", "r²SCAN+U can choose the wrong magnetic order, or give one to a crystal that really has none."], "caution": "Some of these results are doubtful; see the notes after them.", "values": {"band_gap_eV": 0.0, "gap_of_one_spin_eV": 1.99, "sizes_of_the_largest_moments_within_atomic_spheres_μB": {"Ni": 1.69, "Cu": 0.7, "Au": 0.38, "O": 0.21}}, "structure": {"cell": {"a": 5.884, "b": 6.233, "c": 8.508}, "sites": [["Cu", "4e", 0, 0.25, 0.6426], ["Ni", "4c", 0.25, 0.25, 0.25], ["Au", "4a", 0, 0, 0], ["O", "8h", 0, 0.0235, 0.2378], ["O", "8i", 0.2379, 0.25, 0.0009]], "relaxed_in": "r²SCAN+U (U = 2.4 eV on Ni)", "starting_structure": "a calculated one from the Alexandria database"}, "ground_state": {"method": "r²SCAN+U", "program": "dft", "energy_above_hull_meV_per_atom": 145, "band_gap_eV": 0.0, "band_gap_with_spin_orbit_eV": 0.0, "magnetic_order": "ferromagnetic", "kind_of_order_is_decided_in_this_method": false}, "notes_on_the_results": {"notes": ["It is a half-metal in HSE06: the minority spin has a gap of 1.99 eV, with the Fermi level about 1.7 eV above the gap's lower edge.", "In r²SCAN+U it isn't a half-metal.", "HSE06's run for the gap ends with other moments than the ground state's: the moment on one Cu goes from 0.13 to 0.70 μB and some moments are opposed to the others.", "The remaining notes are on the crystal's structure and ground state.", "The magnetic order is undecided, since the lowest states are too close to rank with confidence.", "The crystal comes out as a metal with its U, which suits insulators: a U favours moments, and an order of charges or orbitals that would open a gap can be missed."]}, "run_times": {"this_property": ["HSE06 single point with band energies, 2 runs (14 atoms, 5×5×5 k-mesh, bands at 13 k-points, spin-polarised): 23 to 25 min each on 16 vCPUs (AMD EPYC).", "PBEsol+U single point, 2 runs (14 atoms, 16 k-points, spin-polarised): 8 to 9 s each on 4 vCPUs (AMD EPYC).", "PBEsol+U search for the lowest filling of the orbitals (14 atoms, 16 k-points, spin-polarised, light settings): 21 s on 4 vCPUs (AMD EPYC).", "Together these used 13 vCPU-hours."]}}